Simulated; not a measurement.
{"formula": "Mg3GaN", "space_group": "Pm-3m", "property": "relaxed structure and formation energy", "method": {"name": "r²SCAN", "program": "dft", "known_error": "On compounds other than oxides and halides in our tests, it missed measured formation enthalpies by 0.06 eV per atom and volumes by 1.6% on average. Its competing phases and elements may have used one too. Put on one zero, their energies agreed within 0.13 meV per atom in nine of ten, but about one magnetic run in fifty ended in another state."}, "notes": ["A learned potential took the relaxation's first steps, and DFT finished it. No distortion of lower symmetry was looked for, except any that an order of spins or orbitals brings, so the crystal may be unstable against one.", "The hull is built from a list of measured and predicted phases of these elements, in the same method. Most of those were relaxed by a learned potential and then loosely by DFT, which in a few left the potential's cell as it was.", "The states at the Fermi level are averaged over about 0.1 eV.", "The formation energy is relative to hcp Mg, α-Ga and N₂ molecules.", "Our list of phases has no other structure of this formula, so none was compared."], "structure": {"cell": {"a": 4.259}, "sites": [["Mg", "3c", 0, 0.5, 0.5], ["Ga", "1a", 0, 0, 0], ["N", "1b", 0.5, 0.5, 0.5]], "relaxed_in": "r²SCAN", "before_relaxation": {"source": "a calculated one from the Open Quantum Materials Database", "space_group": "Pm-3m", "cell": {"a": 4.269}, "sites": [["Mg", "3c", 0, 0.5, 0.5], ["Ga", "1a", 0, 0, 0], ["N", "1b", 0.5, 0.5, 0.5]]}}, "values": {"formation_energy_eV_per_atom": -0.451, "energy_above_hull_meV_per_atom": 91, "cohesive_energy_eV_per_atom": 3.0, "band_gap_eV": 0.0, "states_at_fermi_level_per_eV_per_atom": 0.27, "unenhanced_sommerfeld_coefficient_mJ_per_K2_per_mol_of_atoms": 0.64, "density_g_per_cm3": 3.37, "volume_Å3_per_atom": 15.45, "magnetic_order": "none", "dimensions_of_bonding": 3, "is_polar": false, "nearest_neighbours_Å": {"Mg–N": 2.13, "Mg–Ga": 3.01}, "neighbours": {"Mg": "2 N at 2.13 Å (180° apart), 8 Mg at 3.01 Å and 4 Ga at 3.01 Å", "Ga": "12 Mg at 3.01 Å [cuboctahedron]", "N": "6 Mg at 2.13 Å [NMg₆ octahedron]"}, "lowest_mixture_of_other_formulas": [{"formula": "Mg3N2", "space_group": "Ia-3", "share_of_atoms": 0.5, "formation_energy_eV_per_atom": -0.922, "structure_is_from": "the Materials Project"}, {"formula": "Mg2Ga", "space_group": "P-62c", "share_of_atoms": 0.3, "formation_energy_eV_per_atom": -0.154, "structure_is_from": "the Materials Project"}, {"formula": "MgGa", "space_group": "Cmcm", "share_of_atoms": 0.2, "formation_energy_eV_per_atom": -0.173, "structure_is_by_analogy": true}], "energy_above_that_mixture_meV_per_atom": 91}, "notes_on_the_results": {"notes": ["No lower state came from starting with parallel or opposed spins."]}, "run_times": {"relaxation_and_ground_state": ["The learned potential PET-MAD, first guess at the structure, which DFT may not use (5 atoms): 14 s on 4 vCPUs (Intel Xeon).", "r²SCAN single point, 9 runs: from 3 s (5 atoms, 500 k-points, light settings) to 12 s (10 atoms, 250 k-points, spin-polarised, light settings) on 4 vCPUs, summing to 53 s.", "r²SCAN relaxation (5 atoms, 500 k-points, 4 steps): 5 s on 4 vCPUs (Intel Xeon 6975P-C).", "r²SCAN single point with band energies (5 atoms, 9×9×9 k-mesh, bands at 118 k-points): 19 s on 4 vCPUs (AMD EPYC 7R43).", "Together these used 6.1 vCPU-minutes."]}}